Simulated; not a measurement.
{"formula": "VCo3", "space_group": "P6_3/mmc", "property": "relaxed structure and ground state", "method": {"name": "PBEsol", "program": "VASP 6.6.1", "in_general": "The crystal is relaxed with density functional theory in VASP, a plane-wave PAW code, using PBEsol, a GGA functional, with spin. DFT starts from a learned potential's guess (PET-MAD or PET-OMat) where that lies near the starting structure, and from the starting structure too where the guess goes far. A few collinear magnetic orders are tried wherever a moment survives, and the relaxation keeps the starting symmetry unless such an order lowers it. All this is at 0 K, for perfectly ordered crystals, without zero-point energy, spin–orbit coupling, a Hubbard U or long-range dispersion forces. VASP gives the energies, forces and stresses, and our own optimiser moves the atoms and the cell, with the stress corrected for the finite cutoff."}, "structure": {"cell": {"a": 4.91, "c": 11.967}, "sites": [["V", "2b", 0, 0, 0.25], ["V", "4f", "1/3", "2/3", 0.089], ["Co", "6h", 0.5046, 0.0092, 0.25], ["Co", "12k", 0.1661, 0.3322, 0.5826]], "relaxed_in": "PBEsol", "starting_structure": "a calculated one from the Materials Project", "before_relaxation": {"space_group": "P6_3/mmc", "cell": {"a": 4.924, "c": 12.012}, "sites": [["V", "2b", 0, 0, 0.25], ["V", "4f", "1/3", "2/3", 0.089], ["Co", "6h", 0.5047, 0.0094, 0.25], ["Co", "12k", 0.1662, 0.3324, 0.5825]]}}, "values": {"volume_Å3_per_atom": 10.41, "density_g_per_cm3": 9.08, "formation_energy_eV_per_atom": -0.226, "band_gap_eV": 0.0, "magnetic_order": "none"}, "notes_on_the_results": {"notes": ["Relaxed VCo₃: space group P6_3/mmc, 24 atoms in the primitive cell, 10.41 Å³ per atom, 9.08 g/cm³", "Neighbours: V1 has 12 Co (6 at 2.45 and 6 at 2.46 Å) [anticuboctahedron]. V2 has 12 Co (3 at 2.41, 6 at 2.46 and 3 at 2.50 Å) [cuboctahedron]. Co1 has 8 Co (2 at 2.39, 4 at 2.44 and 2 at 2.52 Å) and 4 V (2 at 2.41 and 2 at 2.46 Å) [anticuboctahedron]. Co2 has 8 Co at 2.43 to 2.46 Å and 4 V (1 at 2.45, 2 at 2.46 and 1 at 2.50 Å) [cuboctahedron]. The shortest V–V distance is 3.43 Å.", "Formation energy: −0.226 eV per atom, from bcc V (space group Im-3m) and ferromagnetic hcp Co (space group P6_3/mmc).", "Magnetism: no moments. No lower state came from starting with parallel or opposed spins.", "Band gap (PBEsol): none, so it is a metal. The density of states at the Fermi level, averaged over about 0.1 eV, is 0.69 per eV per atom."]}, "run_times": {"this_calculation": ["VASP, PBEsol single point, 11 runs: from 2.6 min (24 atoms, 147 k-points, light settings) to 2.4 h (48 atoms, 72 k-points, spin-polarised, light settings) on 32 vCPUs, summing to 3.6 h.", "The learned potential PET-OMat, finite-difference Hessian to precondition DFT's relaxation (24 atoms): 10 s on 4 vCPUs (Intel Xeon).", "VASP, PBEsol relaxation (24 atoms, 108 k-points, 6 steps): 14 min on 32 vCPUs (Intel Xeon).", "VASP, PBEsol single point with band energies (24 atoms, 256 k-points, bands at 72 k-points): 30 min on 32 vCPUs (AMD EPYC).", "Together these used 139 vCPU-hours."]}}